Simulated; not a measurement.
{"material": "amorphous SiO₂/largely crystalline HfO₂ with an oxide layer of 75% Tc and 25% Na", "family": "dipole layers between amorphous silica and largely crystalline hafnia", "design": {"dopant": "Na", "codopant": "Tc", "share": 75}, "added_cations_1e14_per_cm2": {"Na": 1.81, "Tc": 5.44}, "method": "Learned potentials made this structure. NEP89 quenched the two films, and PET-MAD relaxed them, and then, with every mass set to 25 u, melted the middle of the stack at 5000 K, held it at 3200 K for 4.5 ps, cooled it to 1400 K in 9 ps and then to 100 K, and relaxed it. r²SCAN at 500 eV (PAW, Γ point, dipole correction) then relaxed it for up to 12 steps, towards 0.12 eV/Å. Atoms tagged 0 stayed where the potentials put them, and those tagged 2 moved as one body. The undoped stacks' and crystalline oxides' values were calculated beforehand in the DFT code, with the same PAW files. A threshold shift is the vacuum step of a blank, which is the same stack with a layer of HfO₂, less this stack's. In trials with Tc alone, no chain of bonds joined the silica to the hafnia in 8 of 11 cells. The shift of such a cell is that of two separate faces with the oxide between them, and not of a bonded gate stack.", "check_against_measurements": "This method missed its check: for six elements, differences between mean shifts were 0.32 V off, where 0.25 was allowed and predicting no change gives 0.44. That supports a large change's direction, and not its size. The other quantities are unchecked. No measured shift was compared for Na. No measured shift was compared for Tc.", "limits": "There is no silicon channel, gate metal or fixed charge, and the layer was put at the interface by hand. The potentials have no explicit long-range electrostatics. PET-MAD's energies favour large dipoles more than r²SCAN's do, so it probably exaggerates differences between layers. The slab's free faces can set its gap. The melt's height is fixed by an assumed volume for each oxide, which the added thickness mostly repeats.", "note": "This is one small glass. Its step scatters from glass to glass by 0.6 to 1.2 V, depending on the layer, so only the mean of many is a prediction. A state's shares are as the DFT code divides it among the atoms, and another division would give other shares.", "zero_of_the_shifts": "The blank only adds HfO₂ to HfO₂, which should shift nothing, yet its vacuum step lies 0.26 ± 0.05 V from that of the stack with no layer, for an unknown cause. So the zero of these shifts is unsure by about that much, and those from the blank were mostly more negative than the measured ones.", "left_out_of_the_mean_because": "the gap was under 0.2 eV", "r2SCAN": {"vacuum_step_hafnia_less_silica_eV": 1.071, "slab_gap_eV": 0.041, "highest_filled_state_shares": {"Si": 0.0, "O": 0.87, "Hf": 0.03, "Tc": 0.09, "Na": 0.0}, "lowest_empty_state_shares": {"Si": 0.01, "O": 0.55, "Hf": 0.01, "Tc": 0.43, "Na": 0.0}, "threshold_shift_V": -2.318, "largest_force_left_eV_per_angstrom": 0.169, "dopants": {"Na": {"effective_coordination_number": 3.4, "oxygen_bond_angstrom": 2.377, "share_of_its_oxygens_on_Si": 0.38, "share_of_its_oxygens_on_Hf": 0.25}, "Tc": {"effective_coordination_number": 3.96, "oxygen_bond_angstrom": 1.729, "share_of_its_oxygens_on_Si": 0.12, "share_of_its_oxygens_on_Hf": 0.32}}, "Si_O_Si_bridges": 46, "oxygens_on_one_Si": 4, "O_O_bonds": 0}, "structure_from_the_learned_potentials": {"cell_angstrom": [10.5, 10.5, 31.0], "elements": "Si O O O O O O Si O Si O O Si O Si Si O O O O O O O Si O Si Si Si O Si O O Si O Si O O O Si Si O O O O O O Si Si O O O O O O Si Si O O O O O Si Si O O O O Si O Si O Si Hf O O Hf O O Hf Hf Hf O O Hf O O Hf O O O O O O Hf Hf O O Hf O O O O O O O O Hf O O Hf O O Hf Hf O O Hf O O O O O O Hf O Hf O O O Hf O O O Hf Hf Hf Hf O O O O O Hf Hf Tc O O O O Tc O Na Tc O O Tc O O O O O O O O O O Tc O Tc O O O Na O", "tags": "111010101010111010011001010101100011111010010110000111001101001101000001211112221112221121212212111211121112221221221211222121111212212121212222111111111111111111111111111111", "positions_angstrom": [[8.2, 3.402, 11.445], [2.426, 10.431, 11.082], [6.492, 6.51, 16.667], [4.388, 4.452, 6.006], [2.498, 7.851, 11.349], [7.135, 4.186, 5.939], [2.02, 2.277, 11.759], [8.097, 5.47, 6.315], [7.27, 2.162, 11.965], [2.338, 1.19, 5.751], [6.358, 1.072, 9.789], [5.652, 2.505, 7.384], [5.404, 8.051, 9.546], [4.881, 6.889, 10.592], [8.109, 6.405, 12.704], [0.326, 8.301, 8.376], [8.935, 7.391, 11.636], [5.387, 7.601, 7.984], [7.51, 8.94, 6.918], [6.463, 10.107, 12.304], [3.416, 5.896, 12.634], [2.685, 3.723, 7.719], [7.8, 0.941, 7.508], [0.848, 3.166, 11.03], [9.202, 10.196, 5.362], [6.209, 1.009, 11.444], [0.176, 9.542, 5.694], [1.997, 5.168, 12.933], [9.549, 5.746, 5.614], [3.172, 1.37, 11.055], [2.988, 1.952, 17.045], [5.148, 8.707, 5.722], [6.307, 1.23, 8.156], [0.181, 9.492, 7.308], [2.707, 9.067, 10.294], [7.5, 6.266, 9.926], [9.478, 8.191, 9.28], [4.231, 9.172, 9.747], [7.39, 4.965, 9.01], [5.132, 10.328, 5.979], [6.797, 7.33, 12.901], [1.743, 5.409, 5.779], [5.978, 4.854, 8.22], [0.963, 6.137, 13.732], [0.517, 6.892, 7.586], [3.399, 1.826, 9.503], [3.91, 7.213, 11.87], [0.481, 6.482, 6.012], [0.49, 7.967, 5.226], [2.345, 2.781, 5.293], [3.814, 0.568, 5.433], [6.899, 8.62, 9.979], [1.627, 8.739, 9.178], [8.006, 4.833, 12.244], [2.765, 4.144, 6.148], [6.256, 7.944, 6.654], [7.741, 3.672, 9.901], [4.519, 8.378, 12.794], [8.501, 5.274, 7.89], [4.634, 1.401, 11.744], [6.557, 0.323, 5.316], [7.849, 10.387, 6.247], [6.036, 8.775, 13.258], [1.261, 4.662, 11.567], [1.267, 0.123, 5.121], [1.004, 2.798, 9.441], [5.297, 0.058, 7.604], [2.272, 2.344, 8.464], [1.971, 1.234, 7.334], [5.749, 4.013, 6.83], [7.004, 6.656, 6.035], [8.235, 7.684, 10.168], [10.115, 2.257, 25.444], [9.806, 4.306, 21.737], [7.091, 2.369, 20.134], [8.243, 3.931, 20.134], [9.819, 2.72, 19.833], [3.717, 4.006, 25.87], [2.274, 7.505, 24.348], [4.865, 5.754, 25.436], [3.07, 4.028, 20.121], [8.942, 6.365, 19.812], [3.783, 5.818, 20.714], [10.113, 5.756, 25.452], [6.115, 5.755, 23.851], [6.157, 0.504, 25.818], [0.376, 2.44, 21.506], [1.931, 4.028, 22.194], [8.965, 7.508, 25.879], [1.574, 5.682, 16.166], [8.968, 0.513, 25.878], [10.205, 0.582, 21.706], [8.966, 4.005, 25.874], [4.864, 9.252, 25.442], [5.753, 8.248, 16.8], [0.864, 9.25, 23.867], [7.276, 8.746, 20.064], [6.014, 9.381, 21.719], [7.126, 4.024, 22.21], [0.908, 4.008, 25.816], [4.602, 3.604, 21.521], [5.385, 4.053, 13.228], [4.938, 7.607, 21.85], [3.392, 9.253, 24.054], [4.925, 7.381, 18.553], [2.134, 0.345, 22.302], [3.583, 7.772, 20.261], [8.644, 2.258, 24.054], [0.908, 0.507, 25.817], [7.53, 7.507, 24.345], [4.504, 1.579, 19.33], [3.717, 7.505, 25.869], [10.116, 9.256, 25.454], [0.778, 5.674, 21.71], [8.643, 9.259, 24.067], [3.389, 5.755, 24.053], [0.704, 9.372, 21.737], [0.871, 2.256, 23.861], [4.768, 0.631, 21.981], [4.259, 4.262, 18.538], [0.863, 5.76, 23.865], [3.396, 2.254, 24.06], [6.158, 4.012, 25.817], [6.114, 2.187, 21.78], [3.717, 0.503, 25.873], [5.472, 5.503, 21.828], [1.414, 5.157, 19.909], [2.234, 7.406, 18.333], [4.626, 4.471, 15.801], [7.531, 0.508, 24.35], [9.975, 7.548, 21.988], [8.642, 5.758, 24.064], [6.157, 7.501, 25.813], [5.91, 5.384, 18.27], [7.528, 4.008, 24.345], [3.259, 0.48, 20.686], [4.864, 2.255, 25.449], [7.611, 4.383, 18.302], [6.118, 2.261, 23.866], [1.213, 8.456, 15.963], [0.907, 7.507, 25.826], [6.118, 9.251, 23.86], [2.279, 4.004, 24.344], [2.28, 0.504, 24.346], [2.208, 7.269, 16.635], [2.1, 9.368, 20.198], [7.517, 7.714, 22.182], [6.515, 5.617, 20.204], [2.03, 7.496, 22.052], [8.666, 7.815, 20.652], [7.547, 9.31, 17.065], [0.205, 8.268, 13.093], [4.518, 1.423, 17.586], [6.069, 8.982, 14.836], [9.676, 6.462, 16.583], [4.274, 3.603, 14.399], [2.503, 3.947, 13.908], [9.831, 0.423, 16.726], [3.803, 7.53, 16.016], [2.039, 2.145, 20.209], [4.638, 9.492, 20.165], [7.265, 0.444, 22.256], [9.177, 9.273, 14.61], [7.657, 0.988, 15.204], [9.952, 4.003, 15.276], [8.941, 6.366, 14.082], [8.526, 10.226, 15.884], [5.831, 2.275, 16.993], [10.234, 5.644, 15.237], [4.464, 1.952, 14.662], [9.816, 8.981, 20.03], [4.697, 10.223, 17.233], [0.444, 1.884, 18.146], [9.784, 2.958, 11.467]]}, "structure_after_r2SCAN": {"cell_angstrom": [10.5, 10.5, 31.0], "elements": "Si O O O O O O Si O Si O O Si O Si Si O O O O O O O Si O Si Si Si O Si O O Si O Si O O O Si Si O O O O O O Si Si O O O O O O Si Si O O O O O Si Si O O O O Si O Si O Si Hf O O Hf O O Hf Hf Hf O O Hf O O Hf O O O O O O Hf Hf O O Hf O O O O O O O O Hf O O Hf O O Hf Hf O O Hf O O O O O O Hf O Hf O O O Hf O O O Hf Hf Hf Hf O O O O O Hf Hf Tc O O O O Tc O Na Tc O O Tc O O O O O O O O O O Tc O Tc O O O Na O", "tags": "111010101010111010011001010101100011111010010110000111001101001101000001211112221112221121212212111211121112221221221211222121111212212121212222111111111111111111111111111111", "positions_angstrom": [[8.236, 3.441, 11.47], [2.39, 10.47, 10.987], [7.276, 6.915, 16.461], [4.388, 4.452, 6.006], [2.566, 7.926, 11.37], [7.135, 4.186, 5.939], [2.075, 2.319, 11.736], [8.097, 5.47, 6.315], [7.296, 2.192, 11.947], [2.338, 1.19, 5.751], [6.389, 1.117, 9.762], [5.652, 2.505, 7.384], [5.431, 8.067, 9.54], [4.91, 6.926, 10.595], [8.193, 6.437, 12.741], [0.326, 8.301, 8.376], [8.999, 7.386, 11.614], [5.387, 7.601, 7.984], [7.51, 8.94, 6.918], [6.584, 10.113, 12.143], [3.459, 5.965, 12.639], [2.685, 3.723, 7.719], [7.8, 0.941, 7.508], [0.885, 3.205, 11.023], [9.202, 10.196, 5.362], [6.254, 1.037, 11.406], [0.176, 9.542, 5.694], [1.992, 5.289, 12.862], [9.549, 5.746, 5.614], [3.198, 1.381, 11.022], [3.68, 2.35, 17.061], [5.148, 8.707, 5.722], [6.307, 1.23, 8.156], [0.181, 9.492, 7.308], [2.737, 9.09, 10.256], [7.501, 6.28, 9.917], [9.485, 8.2, 9.272], [4.257, 9.195, 9.718], [7.393, 4.972, 9.018], [5.132, 10.328, 5.979], [6.858, 7.349, 12.837], [1.743, 5.409, 5.779], [5.978, 4.854, 8.22], [1.008, 6.356, 13.564], [0.517, 6.892, 7.586], [3.428, 1.849, 9.474], [3.981, 7.28, 11.893], [0.481, 6.482, 6.012], [0.49, 7.967, 5.226], [2.345, 2.781, 5.293], [3.814, 0.568, 5.433], [6.93, 8.631, 9.936], [1.646, 8.696, 9.169], [8.055, 4.862, 12.278], [2.765, 4.144, 6.148], [6.256, 7.944, 6.654], [7.778, 3.705, 9.918], [4.624, 8.444, 12.789], [8.501, 5.274, 7.89], [4.654, 1.304, 11.695], [6.557, 0.323, 5.316], [7.849, 10.387, 6.247], [6.176, 8.842, 13.157], [1.308, 4.725, 11.484], [1.267, 0.123, 5.121], [1.012, 2.792, 9.438], [5.297, 0.058, 7.604], [2.272, 2.344, 8.464], [1.971, 1.234, 7.334], [5.749, 4.013, 6.83], [7.004, 6.656, 6.035], [8.252, 7.683, 10.175], [11.436, 2.849, 25.273], [11.073, 4.888, 21.6], [8.352, 2.971, 19.931], [9.497, 4.54, 19.98], [11.074, 3.294, 19.708], [5.038, 4.598, 25.699], [3.596, 8.097, 24.178], [6.187, 6.346, 25.265], [4.289, 4.609, 19.991], [10.23, 6.95, 19.644], [5.044, 6.358, 20.626], [11.434, 6.348, 25.281], [7.436, 6.347, 23.68], [7.478, 1.096, 25.647], [1.674, 3.051, 21.396], [3.2, 4.621, 22.021], [10.287, 8.1, 25.708], [1.887, 6.328, 16.036], [10.29, 1.105, 25.707], [11.499, 1.185, 21.568], [10.288, 4.597, 25.703], [6.185, 9.844, 25.271], [6.388, 8.593, 16.639], [2.186, 9.842, 23.696], [8.523, 9.285, 19.842], [7.303, 9.945, 21.546], [8.427, 4.608, 22.012], [2.229, 4.6, 25.646], [5.895, 4.134, 21.312], [5.082, 3.858, 12.577], [6.228, 8.168, 21.728], [4.714, 9.845, 23.884], [5.805, 7.842, 18.428], [3.43, 0.908, 22.128], [4.79, 8.325, 20.251], [9.966, 2.85, 23.884], [2.23, 1.098, 25.646], [8.852, 8.099, 24.174], [5.696, 1.993, 18.924], [5.038, 8.097, 25.698], [11.437, 9.848, 25.283], [1.998, 6.282, 21.57], [9.965, 9.851, 23.896], [4.71, 6.347, 23.882], [1.981, 9.955, 21.58], [2.193, 2.848, 23.69], [6.072, 1.224, 21.761], [5.45, 4.73, 18.358], [2.184, 6.351, 23.694], [4.717, 2.846, 23.889], [7.479, 4.603, 25.646], [7.419, 2.763, 21.622], [5.039, 1.095, 25.702], [6.745, 6.059, 21.692], [2.662, 5.781, 19.771], [2.879, 7.94, 18.22], [4.933, 4.637, 15.185], [8.852, 1.1, 24.179], [11.272, 8.122, 21.801], [9.964, 6.35, 23.893], [7.478, 8.093, 25.642], [7.04, 5.882, 18.192], [8.849, 4.6, 24.174], [4.539, 1.051, 20.504], [6.185, 2.847, 25.278], [8.777, 4.937, 18.129], [7.439, 2.853, 23.695], [2.024, 9.11, 15.896], [2.228, 8.099, 25.656], [7.439, 9.843, 23.689], [3.6, 4.596, 24.173], [3.602, 1.096, 24.175], [2.81, 7.775, 16.549], [3.343, 9.967, 20.016], [8.832, 8.318, 21.996], [7.759, 6.238, 20.057], [3.324, 8.1, 21.884], [9.943, 8.428, 20.458], [8.174, 9.745, 16.768], [0.468, 8.463, 12.72], [5.281, 1.783, 17.251], [6.402, 9.223, 14.659], [10.003, 7.196, 16.469], [4.236, 3.66, 14.019], [2.406, 4.054, 13.856], [10.582, 0.702, 16.585], [4.442, 7.737, 15.971], [3.316, 2.724, 20.097], [5.89, 10.015, 20.036], [8.566, 1.02, 22.055], [9.945, 9.426, 14.513], [8.57, 1.278, 14.83], [10.323, 4.549, 15.689], [9.007, 6.437, 14.128], [9.314, 10.535, 15.675], [6.425, 2.571, 16.315], [10.479, 6.142, 15.264], [4.373, 2.044, 14.459], [11.096, 9.601, 19.862], [5.301, 10.562, 16.967], [1.422, 1.985, 18.134], [9.827, 3.005, 11.471]]}, "run_times": ["melt and quench of 2 cells with the learned potential PET-MAD, 64 runs (174 atoms): 2,402 to 5,936 s each on 4 vCPUs (AMD EPYC, Intel Xeon).", "r²SCAN relaxation, 128 runs (174 atoms): 200 to 1,229 s each on 16 vCPUs (AMD EPYC, Intel Xeon).", "HSE06 single point, 3 runs (174 atoms): 1,116 to 1,695 s each on 16 vCPUs (Intel Xeon)."]}